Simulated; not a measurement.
{"series": "Core levels after adsorption of single atoms on bare Ru(0001)", "what_changes": "the element", "about": "These values are gathered from the members' own records, and the series may have further members that aren't given here. A pair of members is compared in the methods that have both. The methods disagree on it if two put it in opposite orders, each by more than any stated margin, and it's otherwise too close to tell if one is within that margin. Signs are counted likewise. A percentage is null where the mean size is within the margin. Agreement between methods doesn't show that they're right.", "quantities": [{"quantity": "shift from the substrate's own line, of a surface atom that the species has changed, in eV", "methods_and_checks": ["Plane-wave PAW DFT in VASP 6.6.1, as the difference of total energies with and without a core hole, corrected on a surface for the hole's periodic images. Each functional takes the same structure, which r²SCAN+rVV10 in our DFT code relaxed, mostly from a learned potential's proposal. Each element's binding energies are tied to one measured line, so the functionals' agreement on their size shows little, and it's their changes between members that test them. The runs have a frozen core, and on our test molecules r²SCAN's 2p shifts of Al, Si, P and S were on average 6 to 7% larger than all-electron PySCF's, by up to 0.6 eV, and some metals' were off by as large a share or more. A small shift whose initial- and final-state parts nearly cancel can be off by a larger one. A member with unlike atoms of an element gives the sort that its note names. Unless the quantity names an element, that atom can be of another element from one member to the next, as the one that binds comes first. Outside metals each face has its own zero, its vacuum level, so a change of binding energy between faces includes that of their potentials, and spectra wouldn't show it as it stands. Members can differ in their site and coverage, and their own records have the known errors."], "members": [{"member": "H", "note": "3d5/2 of surface Ru bonded to H and 9 Ru", "r²SCAN": -0.31, "RPBE": -0.31, "PBEsol": -0.3}, {"member": "N", "note": "3d5/2 of surface Ru bonded to 9 Ru, and to N of the species", "r²SCAN": -0.02, "RPBE": -0.04, "PBEsol": -0.03}, {"member": "O", "note": "3d5/2 of surface Ru bonded to 9 Ru, and to O of the species", "r²SCAN": -0.01, "RPBE": -0.03, "PBEsol": -0.01}, {"member": "F", "note": "3d5/2 of surface Ru bonded to 9 Ru, and to F of the species; its sort is unchecked against measurements", "r²SCAN": -0.27, "RPBE": -0.26, "PBEsol": -0.23}, {"member": "S", "note": "3d5/2 of surface Ru bonded to 9 Ru, and to S of the species", "r²SCAN": -0.26, "RPBE": -0.26, "PBEsol": -0.25}, {"member": "Cl", "note": "3d5/2 of surface Ru bonded to 9 Ru, and to Cl of the species", "r²SCAN": -0.27, "RPBE": -0.25, "PBEsol": -0.23}, {"member": "Br", "note": "3d5/2 of surface Ru bonded to 9 Ru, and to Br of the species", "r²SCAN": -0.29, "RPBE": -0.27, "PBEsol": -0.25}], "agreement": {"margin": 0.1, "all methods": {"on_each_member's_sign": {"agree": 5, "disagree": 0, "too_close_to_tell": 2}, "on_each_pair's_order": {"agree": 10, "disagree": 0, "too_close_to_tell": 11}}, "RPBE against r²SCAN": {"on_each_member's_sign": {"agree": 5, "disagree": 0, "too_close_to_tell": 2}, "on_each_pair's_order": {"agree": 10, "disagree": 0, "too_close_to_tell": 11}, "mean_difference": 0.00143, "mean_absolute_difference_as_percent_of_the_mean_size": 6.3, "mean_absolute_difference_in_changes_between_members_as_percent_of_their_mean_size": 14.5}, "PBEsol against r²SCAN": {"on_each_member's_sign": {"agree": 5, "disagree": 0, "too_close_to_tell": 2}, "on_each_pair's_order": {"agree": 10, "disagree": 0, "too_close_to_tell": 11}, "mean_difference": 0.0186, "mean_absolute_difference_as_percent_of_the_mean_size": 10.5, "mean_absolute_difference_in_changes_between_members_as_percent_of_their_mean_size": 17.9}}}]}